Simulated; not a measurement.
{"formula": "Cs3PaPu3Se8", "space_group": "R-3m", "property": "effective masses", "method": {"name": "r²SCAN+rVV10 without spin–orbit coupling or phonons, as the bare bands' conductivity masses, averaged over each edge's carriers at 300 K", "program": "The DFT code and BoltzTraP2 26.3.1"}, "notes": ["A carrier's mass is the harmonic mean over directions.", "The distance to the next band is the least at one k-point, among the states within 0.1 eV of the edge.", "A density-of-states mass is that of one band with both spins which would hold as many carriers.", "The moments are held in their order, which a real crystal may have lost at 300 K. Another order, even of nearly the same energy, can halve or double a heavy mass.", "Values are capped at 50 mₑ. A heavier mass is only rough, and the interpolation's noise can make it far too light.", "In reality an actinide's 5f bands are much changed by spin–orbit coupling and by correlation, which are left out, so the figures for any edge that is made of them are only a rough guide.", "Coordinates of k are in the reciprocal axes of the conventional cell.", "The remaining notes are on the crystal's structure and ground state.", "Few compounds of Pa have been made, so a missing competing phase is likelier than usual.", "A partly filled 5f shell has several states in r²SCAN, and a calculation can end in one that is up to 0.1 eV per atom above the lowest, with another gap and another ranking of the magnetic orders.", "The ground state's moments on protactinium and plutonium are the spins alone, without the orbital moments that spin–orbit coupling brings. The real moments on protactinium and plutonium, and their order, may be quite different, or they may vanish.", "r²SCAN puts the filled 5f levels of protactinium and plutonium too high and the empty ones too low, so the real gap may be much wider than r²SCAN's.", "r²SCAN+rVV10 can choose the wrong magnetic order, or give one to a crystal that really has none."], "caution": "Some of these results are doubtful; see the notes after them.", "structure": {"cell": {"a": 8.561, "c": 25.21}, "sites": [["Cs", "9d", 0.5, 0, 0.5], ["Pa", "3a", 0, 0, 0], ["Pu", "9e", 0.5, 0, 0], ["Se", "6c", 0, 0, 0.2714], ["Se", "18h", 0.1626, 0.8374, 0.0616]], "relaxed_in": "r²SCAN+rVV10", "starting_structure": "a calculated one from the Alexandria database"}, "values": {"electron_mass_mₑ": 44, "electron_masses_by_direction_mₑ": {"in the ab plane": 31, "along c": "over 50"}, "electron_density_of_states_mass_mₑ": 16, "effective_density_of_conduction_states_at_300_K_per_cm3": 1.6e+21, "conduction_bottom_at": "zone-boundary point k = (0.5, 0, 0.5)", "distance_to_the_next_conduction_band_of_its_spin_eV": 0.01, "distance_to_the_conduction_bottom_of_the_other_spin_eV": 0.78, "hole_mass_mₑ": "over 50", "hole_masses_by_direction_mₑ": {"in the ab plane": "over 50", "along c": "over 50"}, "hole_density_of_states_mass_mₑ": 7.9, "effective_density_of_valence_states_at_300_K_per_cm3": 5.5e+20, "valence_top_at": "Γ", "distance_to_the_next_valence_band_of_its_spin_eV": 0.58, "distance_to_the_valence_top_of_the_other_spin_eV": 1.87}, "ground_state": {"method": "r²SCAN+rVV10", "program": "dft", "energy_above_hull_meV_per_atom": 2, "magnetic_order": "ferromagnetic", "kind_of_order_is_decided_in_this_method": false}, "notes_on_the_results": {"notes": ["Electrons, whose edge lies at the zone-boundary point k = (0.5, 0, 0.5): 30.9 mₑ in the ab plane and 270 along c, with a harmonic mean of 43.9. Their density-of-states mass, that of one band with both spins which would hold as many carriers as all their valleys do, is 15.8 mₑ. At the edge's own wavevector, the next band of its spin lies 0.03 eV higher. Among the states within 0.1 eV of the edge, that vertical distance falls to about 0.01 eV. The other spin's edge lies about 0.78 eV higher.", "Holes, whose edge lies at Γ: 66 mₑ in the ab plane and 77 along c, with a harmonic mean of 69. Their density-of-states mass, that of one band with both spins which would hold as many carriers as all their valleys do, is 7.87 mₑ. At the edge's own wavevector, the next band of its spin lies 0.60 eV lower. Among the states within 0.1 eV of the edge, that vertical distance falls to about 0.58 eV. The other spin's edge lies about 1.87 eV lower.", "HSE06 puts the conduction bottom at Γ, so the electrons' masses may differ from these.", "The gap of these bands, 0.26 eV, is well under HSE06's, 1.84, so their edges may be other states than the real ones, or have other shapes.", "The remaining notes are on the crystal's structure and ground state.", "The magnetic order is undecided, since the lowest states are too close to rank with confidence."], "on_the_method": {"known_error": "We have no test on magnets or on bands as narrow as its electrons' and holes', whose masses depend strongly on the functional, and whose real carriers often hop as small polarons."}}, "run_times": {"this_property": ["r²SCAN+rVV10 single point with band energies, 6 runs (15 atoms, 98 k-points, spin-polarised): from 2.6 min (bands at 1 k-point) to 7.6 min (bands at 320 k-points) on 16 vCPUs, summing to 26 min.", "BoltzTraP2, band interpolation and Boltzmann transport (15 atoms, 8 bands, 152 irreducible k-points): 3 s on 4 vCPUs (AMD EPYC).", "Together these used 6.9 vCPU-hours."]}}